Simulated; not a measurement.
{"formula": "C9H9ClO", "space_group": "Fdd2", "property": "band gap", "method": {"name": "HSE06, without phonons or spin–orbit coupling, but for the values that name the coupling", "program": "dft", "known_error": "In our tests on crystals of molecules or rare-gas atoms, HSE06's gap was 2 to 4.6 eV narrower than our G₀W₀'s and 3.8 narrower than one measured band gap, though 0.3 above one edge of absorption."}, "structure": {"cell": {"a": 18.364, "b": 44.989, "c": 3.807}, "sites": [["C", "16b", 0.0411, 0.1872, 0], ["C", "16b", 0.0547, 0.2166, 0.9169], ["C", "16b", 0.0745, 0.1338, 0.0167], ["C", "16b", 0.079, 0.4522, 0.9159], ["C", "16b", 0.0914, 0.165, 0.9166], ["C", "16b", 0.0937, 0.4227, 0.9974], ["C", "16b", 0.0973, 0.0786, 0.9879], ["C", "16b", 0.1199, 0.2237, 0.7512], ["C", "16b", 0.1242, 0.3595, 0.1573], ["H", "16b", 0.0088, 0.319, 0.6343], ["H", "16b", 0.0157, 0.2338, 0.9807], ["H", "16b", 0.029, 0.4584, 0.7843], ["H", "16b", 0.0451, 0.0746, 0.8585], ["H", "16b", 0.0539, 0.4059, 0.9264], ["H", "16b", 0.072, 0.3635, 0.2893], ["H", "16b", 0.0887, 0.0756, 0.2693], ["H", "16b", 0.1142, 0.3117, 0.1487], ["H", "16b", 0.1116, 0.362, 0.8787], ["O", "16b", 0.0199, 0.1283, 0.1904], ["Cl", "16b", 0.113, 0.0105, 0.3916]], "relaxed_in": "r²SCAN+rVV10", "starting_structure": "a measured one from the Crystallography Open Database"}, "values": {"band_gap_eV": 4.14, "gap_type": "direct", "valence_top_at": "Γ", "conduction_bottom_at": "Γ", "least_direct_gap_eV": 4.14, "band_gap_with_spin_orbit_eV": 4.14}, "ground_state": {"method": "r²SCAN+rVV10", "program": "dft", "energy_above_hull_meV_per_atom": 173, "band_gap_eV": 3.14, "magnetic_order": "none"}, "notes_on_the_results": {"notes": ["Spin–orbit coupling doesn't change the gap in r²SCAN on this structure, and so is taken not to change HSE06's.", "The remaining notes are on the crystal's structure and ground state.", "Its volume ends 6% smaller than in the measured structure from which it began. The calculation leaves out thermal and zero-point expansion."]}, "run_times": {"this_property": ["HSE06 single point with band energies (80 atoms, 10 k-points, bands at 4 k-points): 45 s on 32 vCPUs (AMD EPYC).", "r²SCAN single point, 2 runs (80 atoms): 17 s (36 k-points) and 35 s (60 k-points) on 16 vCPUs (AMD EPYC).", "r²SCAN single point with band energies, 2 runs (80 atoms, 36 k-points): 34 s (bands at 20 k-points) and 68 s (bands at 55 k-points) on 16 vCPUs (AMD EPYC).", "r²SCAN+SOC single point with band energies (80 atoms, 36 k-points, with a search for the band edges over many further k-points): 2.2 min on 16 vCPUs (AMD EPYC).", "Together these used 1.7 vCPU-hours.", "Of these, the runs added for a study of the band edges with spin–orbit coupling (methods run: r²SCAN, r²SCAN+SOC) used 77 vCPU-minutes.", "A calculation may also rest on runs that weren't added for it."]}}